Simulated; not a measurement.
{"formula": "AgBi(CO3)2", "space_group": "C2/c", "property": "Bader charges", "method": {"name": "r²SCAN, with Bader's analysis of the density", "program": "our DFT code", "known_error": "In our tests on over 100 crystals, our DFT code's and VASP's mean charges of an element differed by 0.01 e in the median, and by about 0.3 e at most, in perchlorates, where our DFT code's match a calculation with all the electrons."}, "notes": ["Sites are numbered by element in the order of the structure's list, and are given only where an element's atoms differ by 0.05 e or more.", "A Bader charge is not an oxidation state: in a salt it's usually smaller, and in an alloy it also counts how the atoms share the space.", "Our own script averages the atoms' charges, and gives any maximum of the density on a bond between two like atoms of a non-metal or metalloid to those atoms.", "The values leave out spin–orbit coupling.", "The remaining notes are on the crystal's structure and ground state.", "r²SCAN puts Cu's and Ag's filled d levels too high, so such a compound's gap is typically 0.8 to 1.5 eV too narrow, and can close.", "With spin–orbit coupling a gap in r²SCAN is usually too narrow, so it needn't be nearer the real one than the gap without."], "values": {"mean_charges_e": {"Ag": 0.73, "Bi": 2.16, "C": 2.35, "O": -1.27}, "charges_of_unlike_sites_e": {"O1": -1.26, "O2": -1.31, "O3": -1.23}, "mean_basin_volumes_Å3": {"Ag": 21.6, "Bi": 17.1, "C": 3.1, "O": 14.4}}, "structure": {"cell": {"a": 10.017, "b": 8.238, "c": 7.559, "beta": 122.5}, "sites": [["Ag", "4e", 0, 0.0605, 0.25], ["Bi", "4e", 0, 0.5843, 0.25], ["C", "8f", 0.2393, 0.3708, 0.289], ["O", "8f", 0.0929, 0.3746, 0.1272], ["O", "8f", 0.1514, 0.1951, 0.7188], ["O", "8f", 0.239, 0.0546, 0.5467]], "relaxed_in": "r²SCAN", "starting_structure": "a calculated one from the Alexandria database"}, "ground_state": {"method": "r²SCAN", "program": "our DFT code", "energy_above_hull_meV_per_atom": 34, "magnetic_order": "none"}, "run_times": {"this_property": ["Our DFT code, r²SCAN single point with Bader charges (20 atoms, 150 k-points): 10 s on 16 vCPUs (AMD EPYC)."]}}